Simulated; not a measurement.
{"formula": "CoCO3", "space_group": "R-3c", "property": "relaxed structure and ground state", "method": {"name": "r²SCAN", "program": "VASP 6.6.1", "in_general": "The crystal is relaxed with density functional theory in VASP, a plane-wave PAW code, using r²SCAN, a meta-GGA functional, with spin. DFT starts from a learned potential's guess (PET-MAD or PET-OMat) where that lies near the starting structure, and from the starting structure too where the guess goes far. A few collinear magnetic orders are tried wherever a moment survives, and the relaxation keeps the starting symmetry unless such an order lowers it. All this is at 0 K, for perfectly ordered crystals, without zero-point energy, spin–orbit coupling, a Hubbard U or long-range dispersion forces. VASP gives the energies, forces and stresses, and our own optimiser moves the atoms and the cell, with the stress corrected for the finite cutoff."}, "values": {"volume_Å3_per_atom": 9.25, "density_g_per_cm3": 4.27, "formation_energy_eV_per_atom": -1.385, "cohesive_energy_eV_per_atom": 5.53, "band_gap_eV": 1.57, "least_direct_gap_eV": 1.77, "magnetic_order": "antiferromagnetic", "net_spin_moment_μB_per_formula_unit": 0.0, "largest_atomic_spin_moment_μB": 2.59}, "structure": {"cell": {"a": 4.651, "c": 14.812}, "sites": [["Co", "6b", 0, 0, 0], ["C", "6a", 0, 0, 0.25], ["O", "18e", 0.2765, 0, 0.25]], "relaxed_in": "r²SCAN", "starting_structure": "a measured one from the Crystallography Open Database", "before_relaxation": {"space_group": "R-3c", "cell": {"a": 4.662, "c": 14.963}, "sites": [["Co", "6b", 0, 0, 0], ["C", "6a", 0, 0, 0.25], ["O", "18e", 0.2766, 0, 0.25]]}}, "measured": ["Measured at an unlisted temperature: a = 4.662 Å and c = 14.963 Å (Pertlik, Acta Crystallographica C, 1986; COD 9007713). The relaxed volume is 1.5% smaller. In the measured cell, the relaxed fractional coordinates put every atom within 0.01 Å of its measured place."], "notes_on_the_results": {"notes": ["Relaxed CoCO₃: space group R-3c, 10 atoms in the primitive cell, 9.25 Å³ per atom, 4.27 g/cm³", "Neighbours: Co has 6 O at 2.10 Å [CoO₆ octahedron]. C has 3 O at 1.29 Å. O has 1 C at 1.29 Å and 2 Co at 2.10 Å. The shortest Co–Co distance is 3.65 Å.", "Formation energy: −1.385 eV per atom, from ferromagnetic fcc Co (space group Fm-3m, lower in r²SCAN than its usual form), graphite (space group P6_3/mmc) and O₂ molecules.", "Cohesive energy: 5.53 eV per atom, from free atoms. The elements' own are Co 4.70, C 7.61, O 2.81.", "Magnetism: antiferromagnetic, with no net moment. Spins are opposed in all of the Co–Co pairs at 3.65 Å and in none at 4.65 Å. The spins form alternating (001) layers, 2.5 Å apart. The moments within atomic spheres, whose radii are about 0.4 of each atom's shortest bond and so grow with it, are Co ±2.59 μB.", "This is the lowest state found from seven collinear starts. On the structure relaxed from parallel spins, rougher runs with fewer k-points give the states these energies in meV per Co, by the share of Co–Co pairs that are opposed: this order (all at 3.65 Å and none at 4.65 Å), −10.7; 2/3 at 3.65 Å and 2/3 at 4.65 Å, −6.8; 1/3 at 3.65 Å and 2/3 at 4.65 Å, −6.4; half at 3.65 Å and 2/3 at 4.65 Å, −6.0; parallel, 0. With each relaxed and with the full k-points, this state lies 10.7 meV per Co below parallel spins. The list leaves out further states, from −5.8 up.", "Band gap (r²SCAN): 1.57 eV, indirect, from the zone-boundary point k = (0, 0.5, 1) to the zone-boundary point k = (0, 0, 1.5). The least direct gap is 1.77 eV, at the zone-boundary point k = (0, 0.5, 1). Here k is in the reciprocal axes of the conventional cell."]}, "run_times": {"this_calculation": ["VASP, r²SCAN single point, 9 runs: from 41 s (10 atoms, 4×4×4 k-mesh, light settings) to 6.3 min (20 atoms, 32 k-points, spin-polarised, light settings) on 4 vCPUs (AMD EPYC), summing to 29 min.", "VASP, r²SCAN single point (10 atoms, 245 k-points, spin-polarised): 2.0 min on 16 vCPUs (Intel Xeon).", "The learned potential PET-OMat, finite-difference Hessian to precondition DFT's relaxation, 3 runs (10 atoms): 8 to 13 s each on 4 vCPUs (AMD EPYC), summing to 32 s.", "VASP, r²SCAN relaxation, 3 runs (10 atoms, spin-polarised, 2 steps): from 2.5 min (4×4×4 k-mesh) to 4.5 min (245 k-points) on 16 vCPUs (AMD EPYC), summing to 11 min.", "VASP, r²SCAN single point with band energies (10 atoms, 245 k-points, bands at 247 k-points, spin-polarised): 7.2 min on 16 vCPUs (AMD EPYC).", "Together these used 7.3 vCPU-hours."]}}